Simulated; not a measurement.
{"formula": "Sn3SeS2", "space_group": "C2/c", "property": "electric field gradients and quadrupole couplings", "method": {"name": "r²SCAN+rVV10", "program": "dft", "known_error": "In our tests on 74 crystals, 83 quadrupole couplings of various elements lay typically 10% from the measured ones, and within 25% four times in five, though small ones can be far off."}, "notes": ["The gradients are for atoms at rest. Vzz is the tensor's principal value of largest size. A coupling is the size of eQVzz/h, for the isotope's tabulated quadrupole moment Q (Stone, IAEA, INDC(NDS)-0833, 2021). A site's number counts its element's sites in the structure's order.", "Spin–orbit coupling is left out, which can move the gradients at and beside Sn. In our tests it moved some heavy elements' by next to nothing, and Bi's in Bi₂Se₃ by over half.", "The remaining notes are on the crystal's structure and ground state.", "The ground state's two gaps alone don't show whether spin–orbit coupling has inverted the bands."], "caution": "The crystal's structure or ground state is in some doubt; see the notes after the results.", "values": {"sites": {"Sn1": {"Vzz_1e21_V_per_m2": -3.26, "asymmetry": 0.63}, "Sn2": {"Vzz_1e21_V_per_m2": 1.59, "asymmetry": 0.49}, "Se": {"Vzz_1e21_V_per_m2": -2.45, "asymmetry": 0.24}, "S1": {"Vzz_1e21_V_per_m2": 0.58, "asymmetry": 0.04, "Vzz_axis": "at 43° to its shortest bond (to Sn)", "isotope": "33S", "quadrupole_coupling_size_MHz": 0.969, "highest_NQR_line_MHz": 0.485}, "S2": {"Vzz_1e21_V_per_m2": 1.35, "asymmetry": 0.6, "Vzz_axis": "towards a neighbouring Sn", "isotope": "33S", "quadrupole_coupling_size_MHz": 2.26, "highest_NQR_line_MHz": 1.19}}}, "structure": {"cell": {"a": 7.134, "b": 12.463, "c": 7.166, "beta": 109.67}, "sites": [["Sn", "4c", 0.25, 0.25, 0], ["Sn", "8f", 0.2418, 0.0867, 0.5052], ["Se", "4e", 0, 0.5796, 0.25], ["S", "4e", 0, 0.2571, 0.25], ["S", "4e", 0, 0.9134, 0.25]], "relaxed_in": "r²SCAN+rVV10", "starting_structure": "a calculated one from the Alexandria database"}, "ground_state": {"method": "r²SCAN+rVV10", "program": "dft", "energy_above_hull_meV_per_atom": 80, "magnetic_order": "none"}, "notes_on_the_results": {"notes": ["By Löwdin's projections, S1's p orbital along the axis of Vzz holds 1.52 electrons, and the two across it 1.54 each on average; S2's p orbital along the axis of Vzz holds 1.50 electrons, and the two across it 1.55 each on average. These counts move charge from anions to cations, so they compare only between sites with like neighbours, and to about 0.03 electron. In our tests an imbalance of under 0.2 electron followed the gradient poorly.", "The remaining notes are on the crystal's structure and ground state.", "The ground state's bands, in r²SCAN+rVV10, touch or overlap only slightly, and that functional can close a real gap."]}, "run_times": {"this_property": ["r²SCAN+rVV10 single point with electric field gradients (12 atoms, 135 k-points): 10 s on 16 vCPUs (AMD EPYC).", "r²SCAN+rVV10 single point (12 atoms, 135 k-points): 10 s on 16 vCPUs (AMD EPYC).", "Together these used 5.3 vCPU-minutes."]}}